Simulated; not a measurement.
{"formula": "Ca3Al2N4", "space_group": "P2_12_12_1", "property": "relaxed structure and formation energy", "method": {"name": "r²SCAN", "program": "dft", "known_error": "On compounds other than oxides and halides in our tests, it missed measured formation enthalpies by 0.06 eV per atom and volumes by 1.6% on average. Its competing phases and elements may have used any of our builds. Put on one zero, their energies agreed within 0.13 meV per atom in nine of ten, but about one magnetic run in fifty ended in another state."}, "notes": ["A learned potential took the relaxation's first steps, and DFT finished it. No distortion of lower symmetry was looked for, except any that an order of spins or orbitals brings, so the crystal may be unstable against one.", "The hull is built from a list of measured and predicted phases of these elements, in the same method. Most of those were relaxed by a learned potential and then loosely by DFT, which in a few left the potential's cell as it was.", "A label such as Ca1 counts that element's sites, in the structure's order.", "The formation energy is relative to fcc Ca, fcc Al and N₂ molecules.", "The gap in r²SCAN is typically 20 to 30% too narrow, by our tests."], "values": {"formation_energy_eV_per_atom": -1.339, "energy_above_hull_meV_per_atom": 0, "cohesive_energy_eV_per_atom": 4.96, "band_gap_eV": 2.75, "gap_is_direct": false, "least_direct_gap_eV": 2.79, "density_g_per_cm3": 3.12, "volume_Å3_per_atom": 13.62, "magnetic_order": "none", "dimensions_of_bonding": 3, "is_polar": false, "nearest_neighbours_Å": {"Al–N": 1.83, "Ca–N": 2.31}, "neighbours": {"Ca1": "6 N (5 at 2.31 to 2.62 and 1 at 3.08 Å) and 4 Al at 3.09 to 3.26 Å", "Ca2": "5 N at 2.38 to 2.60 Å", "Ca3": "7 N (3 at 2.42 to 2.46 and 4 at 2.82 to 3.20 Å) and 4 Al at 2.89 to 3.12 Å [1 more N at 3.55 Å]", "Ca4": "4 N (2 at 2.41, 1 at 2.45 and 1 at 2.50 Å) [CaN₄, with angles of 78 to 132°]", "Ca5": "7 N at 2.41 to 2.98 Å and 5 Al at 2.88 to 3.06 Å [1 more N at 3.53 Å]", "Ca6": "6 N at 2.39 to 2.99 Å", "Al1, Al2, Al3 and Al4": "4 N at 1.83 to 1.96 Å [AlN₄ tetrahedron, angles 90 to 118°]", "N1 and N8": "3 Al at 1.92 to 1.96 Å and 4 Ca at 2.51 to 2.98 Å", "N2": "2 Al at 1.87 and 1.90 Å (144° apart) and 5 Ca at 2.41 to 3.20 Å", "N3 and N6": "1 Al at 1.89 to 1.90 Å and 5 Ca at 2.31 to 2.60 Å", "N4 and N5": "2 Al at 1.83 to 1.87 Å (173 to 178° apart) and 4 Ca at 2.38 to 2.64 Å", "N7": "2 Al at 1.87 and 1.91 Å (146° apart) and 4 Ca at 2.42 to 3.08 Å"}, "shortest_distances_of_other_pairs_Å": {"Al–Al": 2.75, "Ca–Ca": 3.18}, "lowest_mixture_of_other_formulas": [{"formula": "Ca3Al3N5", "space_group": "P-1", "share_of_atoms": 0.611, "formation_energy_eV_per_atom": -1.398, "structure_is_from": "the Materials Project"}, {"formula": "Ca3AlN3", "space_group": "P2_1/c", "share_of_atoms": 0.389, "formation_energy_eV_per_atom": -1.209, "structure_is_from": "the Materials Project"}], "energy_above_that_mixture_meV_per_atom": -14}, "measured": ["Measured at an unlisted temperature: a = 5.826 Å, b = 10.691 Å and c = 15.854 Å (Ludwig et al., Inorganic Chemistry, 2000; COD 4321678). The relaxed volume is 0.7% smaller. In the measured cell, the relaxed fractional coordinates put every atom within 0.03 Å of its measured place.", "Measured on Ca3Al2N4 (monoclinic, second polymorph): density 3.166 g/cm³ (single crystal, calculated from X-ray cell).", "Measured on Ca3Al2N4 (monoclinic, first polymorph): density 3.097 g/cm³ (single crystal, calculated from X-ray cell).", "Measured: volume 13.71 Å³/atom (293 K, diffraction)."], "structure": {"cell": {"a": 5.809, "b": 10.668, "c": 15.826}, "sites": [["Ca", "4a", 0.0022, 0.0105, 0.4265], ["Ca", "4a", 0.0327, 0.5093, 0.6799], ["Ca", "4a", 0.0368, 0.9719, 0.2038], ["Ca", "4a", 0.2077, 0.7586, 0.5617], ["Ca", "4a", 0.222, 0.7326, 0.9412], ["Ca", "4a", 0.2394, 0.7361, 0.3332], ["Al", "4a", 0.0074, 0.0183, 0.6309], ["Al", "4a", 0.0137, 0.9911, 0.0069], ["Al", "4a", 0.2368, 0.2436, 0.6283], ["Al", "4a", 0.2447, 0.7503, 0.7486], ["N", "4a", 0.0194, 0.1664, 0.7035], ["N", "4a", 0.0226, 0.2081, 0.328], ["N", "4a", 0.1186, 0.3651, 0.1724], ["N", "4a", 0.1197, 0.3727, 0.5656], ["N", "4a", 0.1289, 0.8872, 0.6907], ["N", "4a", 0.1293, 0.1265, 0.9421], ["N", "4a", 0.2183, 0.526, 0.4113], ["N", "4a", 0.2254, 0.0956, 0.5553]], "relaxed_in": "r²SCAN", "before_relaxation": {"source": "a measured one from the Crystallography Open Database", "space_group": "P2_12_12_1", "cell": {"a": 5.826, "b": 10.691, "c": 15.854}, "sites": [["Ca", "4a", 0.001, 0.0091, 0.4276], ["Ca", "4a", 0.0303, 0.5089, 0.6803], ["Ca", "4a", 0.0375, 0.9721, 0.2044], ["Ca", "4a", 0.2072, 0.758, 0.5605], ["Ca", "4a", 0.2237, 0.7329, 0.941], ["Ca", "4a", 0.2383, 0.7359, 0.3321], ["Al", "4a", 0.0074, 0.0183, 0.631], ["Al", "4a", 0.0121, 0.9909, 0.0064], ["Al", "4a", 0.2373, 0.2438, 0.6287], ["Al", "4a", 0.2449, 0.7511, 0.7485], ["N", "4a", 0.0208, 0.166, 0.7035], ["N", "4a", 0.0246, 0.208, 0.328], ["N", "4a", 0.1166, 0.3636, 0.1724], ["N", "4a", 0.1192, 0.3726, 0.5653], ["N", "4a", 0.1279, 0.8888, 0.6907], ["N", "4a", 0.1324, 0.127, 0.9432], ["N", "4a", 0.2203, 0.5263, 0.4118], ["N", "4a", 0.2263, 0.0949, 0.5558]]}}, "notes_on_the_results": {"notes": ["Through its 4 to 7 N, each Ca shares faces with 0 to 1 Ca and 0 to 2 Al, edges with 2 to 5 Ca and 1 to 4 Al, and corners with 9 to 11 Ca and 3 Al. Through its 4 N, each Al shares faces with 0 to 2 Ca, edges with 3 to 7 Ca and 0 to 1 Al, and corners with 4 to 5 Ca and 4 Al (Al–N–Al 124 to 178°).", "Another structure of this formula, a measured one (COD 4321677) in space group P2_1/c, is level with the crystal, and has nearly the same volume.", "The relaxed crystal is itself among the listed phases, one from the Materials Project, and the Materials Project or the COD lists a sample in its space group.", "No moments survive from a start with parallel spins.", "The band gap is indirect, from a point near k = (0.3, 0.26, 0.08) to Γ. The least direct gap lies at Γ. Here k is in the reciprocal axes of the conventional cell."]}, "run_times": {"relaxation_and_ground_state": ["The learned potential PET-MAD, first guess at the structure, which DFT may not use (72 atoms): 19 s on 4 vCPUs (Intel Xeon).", "r²SCAN single point (72 atoms, 12 k-points, spin-polarised): 97 s on 4 vCPUs (Intel Xeon 6975P-C).", "r²SCAN single point (72 atoms, 40 k-points): 4 s on one H100 GPU.", "r²SCAN relaxation (72 atoms, 12 k-points, 6 steps): 26 s on 16 vCPUs (AMD EPYC).", "r²SCAN single point with band energies, 3 runs (72 atoms, 12 k-points): from 51 s (bands at 10 k-points) to 2.1 min (bands at 40 k-points) on 16 vCPUs, summing to 5.0 min.", "Together these used 95 vCPU-minutes and 4 s of an H100."]}}